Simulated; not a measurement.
{"molecule": "MnCp(CO)(NCMe)", "what": "The cross section and rate for the ionisation of (acetonitrile)(carbonyl)(cyclopentadienyl)manganese by electrons, with its polarisability, in the gas", "formula": "C8H8MnNO", "ligands": {"Cp": "cyclopentadienyl", "CO": "carbonyl", "NCMe": "acetonitrile"}, "about": "Each species is calculated as one molecule in vacuum, in its lowest form found. Molecules are chosen to fill series, and some have never been made.", "note": "MnCp(CO)(NCMe) has 1 further Mn–C contact at a bonding distance (2.03 Å).", "series": ["The ions of MCp(CO)(NCMe), in the gas", "The ions of MnCp(CO)L (L neutral), in the gas"], "method": {"structure": "The lowest form found of the neutral, a triplet, from starts that the learned potential OrbMol-v2 proposed. It was relaxed in ωB97X-D3(BJ), in PySCF.", "cross_section": "The binary-encounter-Bethe (BEB) model of Kim and Rudd (Phys. Rev. A 50, 3954), a formula with no fitted constant, on the binding and kinetic energies of Hartree–Fock orbitals from PySCF 2.15.1. Those are in def2-TZVP. The level with the largest share (73%) of the orbital that ωB97X-D3(BJ)'s ion lacks is moved to ωB97M-V's vertical ionisation energy, as is any that lies above that, and the others keep Hartree–Fock's energies, which are often too deep. The rates depend strongly on those levels, so they're rougher than the peak. It's the total over all the ions that a collision gives, but leaves out excitation followed by autoionisation. Orbitals of like energies are listed together. Atoms beyond Ne have that basis uncontracted, and SBKJC core potentials, after Huo and Kim (Chem. Phys. Lett. 319, 576). Ionisation from those cores is left out.", "on_G₀W₀'s_levels": "The same sum, on ωB97X-D3(BJ)'s orbitals in that basis, with their binding energies from PySCF's G₀W₀ (density-fitted, by analytic continuation), and with no level moved. Each estimates a band of the photoelectron spectrum, without spin–orbit coupling, though beyond about 20 eV a real band often breaks up into satellites. Levels that DFT puts deeper than 40 eV only keep DFT's energies, and are marked so. A level's make-up is Löwdin's, in the free atoms' orbitals. Each spin has levels of its own, which only roughly stand for the ion's multiplets.", "dipole_and_polarisability": "ωB97M-V without its VV10 term, in PySCF, with all electrons in x2c-TZVPPall and diffuse functions. The polarisability is the electronic part alone, from the dipole in small static fields."}, "checks_against_measurements": ["On 1 measured peak cross section of a transition metal's compound, BEB on Hartree–Fock's levels is off by 0.30 Å² (2.0%), but that is too few to judge. BEB on G₀W₀'s levels is off by 9.7%.", "The rates, and the cross sections away from the peak, aren't checked.", "On 23 measured first photoelectron bands of transition metals' compounds (mostly closed shells), G₀W₀ is off by a mean of 0.25 eV (2.6%) and at most 0.7 eV, which passes the limit of 5% that was set beforehand. Their deeper levels aren't checked.", "On 16 measured polarisabilities (of hydrides, halides, three metallocenes and OsO4), ωB97M-V is off by a mean of 0.31 Å³ (3.6%), which passes the limit of 6% that was set beforehand, as do its trends. It had no case like this one, so this counts as unchecked."], "doubts": ["Some of these results are doubtful; see the notes after them."], "vertical_ionisation_energy_eV": {"ωB97M-V": 6.78, "PBE0-D3(BJ)": 6.8, "r²SCAN-D4": 6.97, "B2GP-PLYP-D3(BJ)": 6.72}, "Hartree–Fock_orbitals_[binding_eV,kinetic_eV,electrons]": [[7.2, 52.1, 1, "moved to the ionisation energy"], [8.1, 56.5, 1], [9.0, 42.4, 1], [9.8, 31.9, 1], [9.8, 43.9, 1], [9.9, 35.4, 1], [12.4, 43.9, 1], [12.6, 49.7, 1], [12.9, 36.1, 1], [14.0, 66.2, 1], [14.1, 56.9, 1], [14.2, 41.4, 1], [14.8, 50.1, 3], [14.9, 36.7, 4], [15.4, 48.0, 2], [15.6, 35.4, 3], [15.9, 46.4, 1], [15.9, 62.0, 1], [16.3, 27.9, 1], [16.3, 31.1, 1], [16.4, 56.4, 1], [16.7, 42.2, 1], [17.2, 52.9, 1], [17.3, 100.9, 1], [17.4, 158.0, 1], [17.8, 41.7, 1], [17.8, 100.5, 1], [18.2, 146.7, 1], [18.9, 68.0, 1], [19.1, 44.5, 1], [19.8, 27.0, 1], [19.8, 62.7, 1], [20.2, 52.2, 1], [20.7, 37.4, 3], [20.8, 42.8, 1], [21.3, 57.4, 1], [26.8, 41.8, 4], [27.4, 37.7, 2], [32.6, 39.4, 2], [33.1, 54.8, 1], [33.9, 57.5, 1], [38.2, 75.4, 1], [39.2, 77.5, 1], [62.0, 92.9, 1], [63.9, 92.0, 2], [74.2, 95.0, 2], [75.4, 95.3, 1], [102.0, 50.6, 1], [111.5, 51.5, 1], [306.5, 435.9, 16], [423.5, 602.1, 2], [559.7, 794.4, 2]], "BEB_cross_section_Å²": {"8 eV": 0.144, "10 eV": 0.633, "12 eV": 1.52, "15 eV": 2.97, "20 eV": 6.86, "30 eV": 13.5, "50 eV": 19.6, "70 eV": 21.4, "100 eV": 21.4, "200 eV": 17.7, "500 eV": 10.8, "1000 eV": 6.64}, "its_peak": {"eV": 83, "Å²": 21.6}, "BEB_rate_coefficient_for_Maxwellian_electrons_m³_per_s": {"kT = 2 eV": {"value": 8.7e-16, "with_the_methods'_highest_and_lowest_ionisation_energies": [8.2e-16, 8.8e-16]}, "kT = 3 eV": {"value": 5.1e-15, "with_the_methods'_highest_and_lowest_ionisation_energies": [4.9e-15, 5.2e-15]}, "kT = 5 eV": {"value": 2.8e-14, "with_the_methods'_highest_and_lowest_ionisation_energies": [2.8e-14, 2.8e-14]}, "kT = 10 eV": {"value": 1.4e-13, "with_the_methods'_highest_and_lowest_ionisation_energies": [1.4e-13, 1.4e-13]}}, "on_G₀W₀'s_levels": {"G₀W₀_levels_[binding_eV,kinetic_eV,electrons,make-up]": [[6.8, 104.7, 1, "63% Mn 3d, 22% C 2p"], [7.1, 87.2, 1, "62% C 2p, 30% Mn 3d"], [7.5, 87.9, 1, "46% Mn 3d, 21% C 2p"], [8.3, 141.9, 1, "82% Mn 3d"], [8.5, 81.1, 1, "46% C 2p, 35% Mn 3d"], [8.7, 127.3, 1, "70% Mn 3d, 21% C 2p"], [9.1, 43.9, 2, "81% C 2p"], [9.2, 111.2, 1, "60% Mn 3d, 25% C 2p"], [10.0, 91.6, 1, "44% Mn 3d, 44% C 2p"], [12.2, 38.2, 1, "48% N 2p, 39% C 2p"], [12.3, 46.1, 1, "45% N 2p, 35% C 2p"], [12.3, 53.4, 2, "38% N 2p, 34% C 2p"], [13.1, 38.5, 6, "74% C 2p"], [13.5, 50.1, 2, "42% N 2p, 27% C 2p"], [13.7, 39.2, 2, "64% C 2p"], [13.9, 35.5, 1, "69% C 2p, 26% H 1s"], [14.0, 40.4, 1, "65% C 2p, 26% H 1s"], [14.5, 50.1, 2, "49% O 2p, 36% C 2p"], [14.7, 47.0, 2, "41% C 2p, 34% O 2p"], [14.8, 50.1, 1, "56% O 2p, 35% C 2p"], [14.9, 47.9, 1, "40% C 2p, 39% O 2p"], [15.6, 30.0, 2, "60% C 2p, 22% H 1s"], [15.9, 37.3, 2, "52% C 2p"], [17.0, 44.5, 2, "45% C 2p"], [17.6, 28.4, 2, "54% C 2p, 28% H 1s"], [18.0, 39.7, 2, "44% C 2p, 25% C 2s"], [18.1, 36.9, 2, "48% C 2p, 25% C 2s"], [18.2, 58.9, 2, "31% O 2p, 26% C 2s"], [22.6, 42.4, 4, "55% C 2s, 30% C 2p"], [24.3, 39.1, 2, "46% C 2s, 25% H 1s"], [27.0, 39.6, 2, "62% C 2s, 25% C 2p"], [28.2, 57.7, 2, "40% N 2s, 30% C 2s"], [33.5, 77.8, 2, "58% O 2s"], [55.2, 92.7, 1, "99% Mn 3p", "DFT's"], [56.6, 92.0, 2, "98% Mn 3p", "DFT's"], [59.3, 93.5, 3, "98% Mn 3p", "DFT's"], [88.8, 50.4, 1, "96% Mn 3s", "DFT's"], [91.8, 50.8, 1, "96% Mn 3s", "DFT's"], [280.4, 435.4, 16, "99% C 1s", "DFT's"], [392.4, 601.4, 2, "100% N 1s", "DFT's"], [524.2, 793.7, 2, "100% O 1s", "DFT's"]], "BEB_cross_section_Å²": {"8 eV": 0.167, "10 eV": 0.88, "12 eV": 1.88, "15 eV": 4.11, "20 eV": 9.25, "30 eV": 17.1, "50 eV": 24.0, "70 eV": 25.8, "100 eV": 25.6, "200 eV": 21.1, "500 eV": 12.8, "1000 eV": 7.91}, "its_peak": {"eV": 81, "Å²": 26.0}, "BEB_rate_coefficient_for_Maxwellian_electrons_m³_per_s": {"kT = 2 eV": 1.1e-15, "kT = 3 eV": 6.7e-15, "kT = 5 eV": 3.7e-14, "kT = 10 eV": 1.8e-13}, "agreement": "Its first level, at 6.79 eV, is within 1% of ωB97M-V's vertical ionisation energy. Its peak is 20% above that on Hartree–Fock's levels, and its rate at kT = 3 eV is 31% above theirs."}, "in_ωB97M-V": {"dipole_moment_D": 1.11, "mean_polarisability_Å³": 19.0}, "atoms_in_ωB97X-D3(BJ)_Å": "Mn 0.000 0.000 0.000; C -2.109 0.562 -0.499; C -1.566 -0.209 -1.565; C -0.471 0.506 -2.128; C -0.282 1.681 -1.364; C -1.305 1.715 -0.345; H -2.952 0.275 0.130; H -1.929 -1.181 -1.897; H 0.151 0.170 -2.958; H 0.472 2.449 -1.531; H -1.449 2.514 0.382; C 1.101 0.895 1.087; O 1.801 1.501 1.778; C 1.904 -1.869 1.967; C 0.885 -1.569 0.932; N 0.090 -1.994 0.141; H 1.614 -1.408 2.921; H 2.002 -2.957 2.095; H 2.873 -1.442 1.671", "notes_on_the_results": {"doubts": ["The methods disagree on the spin of MnCp(CO)(NCMe): the singlet is lower in B2GP-PLYP-D3(BJ), by up to 0.51 eV. The relaxed MnCp(CO)(NCMe) is taken as the triplet in every method.", "In the reference determinant of B2GP-PLYP-D3(BJ), MnCp(CO)(NCMe) is a mixture of spins (⟨S²⟩ is 2.78, against 2.00 for a pure triplet), which makes B2GP-PLYP-D3(BJ) less sure.", "In the reference determinant of B2GP-PLYP-D3(BJ), MnCp(CO)(NCMe)⁺ at the neutral's structure is a mixture of spins (⟨S²⟩ is 4.25, against 3.75 for a pure quartet), which makes B2GP-PLYP-D3(BJ) less sure."]}, "run_times": ["ωB97X-D3(BJ) relaxations of a neutral species, with its vibrations, and its single points in four functionals and with spin–orbit coupling, and its ions at that structure, its Hartree–Fock orbitals and its dipole in small fields, in PySCF (19 atoms): 4,579 s on 16 vCPUs (Intel Xeon).", "ωB97X-D3(BJ) single points of a neutral and its cation, with the neutral's Hartree–Fock orbitals and G0W0 levels, in PySCF (19 atoms): 503 s on 16 vCPUs (Intel Xeon)."]}